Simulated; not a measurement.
{"formula": "Ag2O3", "space_group": "Fdd2", "property": "Pockels effect", "method": {"name": "r²SCAN perturbation theory for χ⁽²⁾, the Raman tensors, the Born charges and the vibrations at Γ, in a clamped cell at 0 K and at low optical frequency", "program": "The DFT code, with our own scripts for combining those by Veithen, Gonze and Ghosez's formula", "known_error": "In our tests on three crystals whose gaps in r²SCAN are under 1.5 eV, CdSe's r was 0.9 times the measured one, GaAs's 1.4 times, and CuCl's had the wrong sign."}, "notes": ["r is in Voigt's notation, with x, y and z along a, b and c. Symmetry gives the entries that aren't listed, and all change sign in the inverted crystal.", "Each largest value is over all polarisations of the light and directions of the field. The field's sense, which isn't given, is the one that makes r positive, and its parts' signs follow that.", "A field E changes the refractive index n by −n³rE/2.", "The remaining notes are on the crystal's structure and ground state.", "In our tests on oxides and fluorides of Cu or Ag that is beyond divalent, the gap in r²SCAN was typically 45 to 65% narrower than HSE06's, which may itself be too wide."], "values": {"largest_r_pm_per_V": 4.27, "largest_n3r_pm_per_V": 113, "largest_n3r_over_the_permittivity_along_the_field_pm_per_V": 11.4, "of_the_largest_r": {"light_polarised": "along c", "field": "along c", "electrons_part_pm_per_V": 5.56, "ions_part_pm_per_V": -1.29, "clamped_permittivity_along_the_field": 9.19, "vibrations_that_give_most": [{"frequency_cm-1": 532, "part_pm_per_V": -1.41, "kinetic_energy": "82% on O and 18% on Ag"}, {"frequency_cm-1": 352, "part_pm_per_V": 0.47, "kinetic_energy": "94% on O"}, {"frequency_cm-1": 199, "part_pm_per_V": -0.31, "kinetic_energy": "88% on Ag and 12% on O"}]}, "of_the_largest_n3r": {"light_polarised": "at θ = 43° from z and φ = 0° from x", "field": "at θ = 35° from z and φ = 0° from x", "refractive_index": 3.197, "r_pm_per_V": 3.46, "electrons_part_pm_per_V": 4.68, "ions_part_pm_per_V": -1.23, "vibrations_that_give_most": [{"frequency_cm-1": 532, "part_pm_per_V": -0.83, "kinetic_energy": "82% on O and 18% on Ag"}, {"frequency_cm-1": 576, "part_pm_per_V": -0.37, "kinetic_energy": "81% on O and 19% on Ag"}]}, "r_pm_per_V": {"r33": -4.27, "r51": -1.98, "r42": 1.61, "r23": 1.35, "r13": -1.17}, "electrons_parts_pm_per_V": {"r33": -5.56, "r51": -2.78, "r42": 1.44, "r23": 1.0, "r13": -1.73}, "ions_parts_pm_per_V": {"r33": 1.29, "r51": 0.79, "r42": 0.18, "r23": 0.35, "r13": 0.55}, "refractive_indices_for_light_polarised": {"along a": 3.682, "along b": 3.481, "along c": 2.903}}, "structure": {"cell": {"a": 10.497, "b": 12.904, "c": 3.694}, "sites": [["Ag", "16b", 0.1175, 0.2035, 0], ["O", "8a", 0, 0, 0.0864], ["O", "16b", 0.0173, 0.3323, 0.1198]], "relaxed_in": "r²SCAN", "starting_structure": "a measured one from the Crystallography Open Database"}, "ground_state": {"method": "r²SCAN", "program": "dft", "energy_above_hull_meV_per_atom": 86, "magnetic_order": "none"}, "notes_on_the_results": {"notes": ["The electrons' response keeps r²SCAN's own gap, which is about 0.9 eV on its k-mesh, though a mesh can miss the band edges. The cell is clamped, as above its acoustic resonances, so the part that a piezoelectric strain adds is left out.", "The ratio of n³r to the clamped permittivity along the field is largest for about the same light and field as r."]}, "run_times": {"this_property": ["r²SCAN DFPT Raman tensors and χ⁽²⁾ with their ground state (10 atoms, 81 k-points, 576-point k-mesh for the field's response in a reduced basis): 29 min on 16 vCPUs (AMD EPYC).", "r²SCAN DFPT Γ-point phonons, permittivity and Born charges with their ground state (10 atoms, 192 k-points, 192-point k-mesh for the field's response in a reduced basis): 6.0 min on 16 vCPUs (AMD EPYC).", "Together these used 9.3 vCPU-hours."]}}